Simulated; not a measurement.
{"material": "Pm-3m FeNi₃(111) on P6₃/mmc Ti₂AlN(0001)", "family": "joints between two conductors", "design": {"substrate": "Ti2AlN", "film": "FeNi3", "fit": 1}, "method": "One abrupt interface between two stoichiometric slabs in vacuum, at 0 K, with the film strained to the substrate. Indices are on the axes of each space group's standard setting. Each crystal was relaxed beforehand in r²SCAN+rVV10 in VASP. The learned potential PET-MAD ranked its faces and endings, and with D3 chose the arrangement, and but for magnetic metals and some other magnets set the film's thinning and inner displacements and each slab's far face, which DFT holds as they are. r²SCAN+rVV10 in our DFT code (PAW, 480 eV, dipole correction) relaxed up to 6 Å on each side of the interface, and the same atoms of each slab alone, for up to three pairs of endings. The values are those of the pair with the highest work of separation less the cost of its two cuts, which is the potential's less what the bare slabs gain in DFT.", "check_against_measurements": {"summary": "The works were compared with published values for 30 pairs. The 6 pairs of solid elements, whose values rest on estimated surface energies, were 0.27 J/m² off (root mean square), but the 24 of a metal on a carbide, nitride or boride, mostly measured as liquid drops and then raised by 28% (the median by which the solid metals' calculated surface energies exceed their liquids' measured surface tensions), were 1.3 J/m² too high on average, and their differences hardly beat predicting none (1.15 against 1.26 J/m²). The work functions of 41 faces, nearly all of elements, were 0.31 eV off, and 0.11 eV too low on average. Works between other compounds, and the distance, are unchecked. About a fifth of the library was added after this comparison: most of its magnets, ordered alloys and semimetals, every crystal of over 24 atoms, and those with Pr, Nd or a noble gas.", "properties": {"work of separation": {"bar": "missed, with an error in a change of 1.18 J/m², against a bar of 0.45 and 1.44 for predicting no change", "least_change_taken_as_resolved": "1.45 J/m²"}, "contact potential": {"bar": "missed, with an error in a change of 0.41 eV, against a bar of 0.30 and 0.82 for predicting no change", "least_change_taken_as_resolved": "0.45 eV"}}}, "warnings": ["Nothing tests how far the two crystals would react in time, or whether this interface could be grown. Other faces, endings or oxygen contents can give very different values."], "substrate": {"formula": "Ti2AlN", "space_group": "P6_3/mmc", "lattice_lengths_A": [2.975, 2.975, 13.605], "face": "(0001)", "cells_in_the_ending": 1, "outer_planes_before_relaxing": "Ti, N at 1.2 Å, Ti at 2.3 Å", "on_the_relaxed_bare_face": "each element's outermost atom lies at a depth of 0.0 Å for Ti, 1.1 Å for N and 4.5 Å for Al", "bare_work_function_eV": 4.87}, "film": {"formula": "FeNi3", "space_group": "Pm-3m", "lattice_lengths_A": [3.505, 3.505, 3.505], "face": "(111)", "cells_in_the_ending": 1, "outer_planes_before_relaxing": "FeNi₃, FeNi₃ at 2.0 Å", "on_the_relaxed_bare_face": "each element's outermost atom lies at a depth of 0.0 Å for Fe and 0.0 Å for Ni", "note": "The lattice lengths are the unstrained crystal's, and the bare levels the strained film's.", "bare_work_function_eV": 5.0}, "fit": "1 cell of FeNi₃(111) on 3 of Ti₂AlN(0001), with [1-10] along [1-100], in 23.0 Å² and 48 atoms; the film is strained by +4.0% and +4.0% in the plane and −4.4% along its normal", "values": {"work_of_separation_J_per_m2": 5.11, "shortest_distance_across_A": 2.36, "contact_potential_eV": 0.12}, "standard_errors": {}, "definitions": {"work_of_separation_J_per_m2": "The energy to part the interface into two relaxed slabs, with the film still strained.", "shortest_distance_across_A": "The shortest distance between an atom of the substrate and one of the film.", "contact_potential_eV": "The film's work function less the substrate's, on the bare faces that join."}, "search": ["the learned potential PET-MAD, with D3's dispersion, relaxed 32 placings of 2 pairs of endings, and has a work of separation of 6.02 J/m² for this one", "Ti₂AlN ends, before relaxing and in one cell of its face, in Ti, N at 1.2 Å, Ti at 2.3 Å", "FeNi₃ ends, before relaxing and in one cell of its face, in FeNi₃, FeNi₃ at 2.0 Å", "the potential has no spin, and was given Cr in place of Fe", "in the search, ferromagnetic FeNi₃ kept its bulk's structure throughout"], "other_endings": [], "bonding": "shortest distance across 2.36 Å (Ni–Ti, the film's atom first); contacts within 1.17 times their covalent radii and 0.7 Å of both atoms' shortest: Ni–Ti 39.1 per nm² at 2.36–3.05 Å, Fe–Ti 13.0 per nm² at 2.76–2.77 Å", "structure": {"cell_A": [[0.0, 5.153, 0.0], [-4.463, -2.577, 0.0], [0.0, 0.0, 38.4]], "symbols": "Al Ti N Ti Al Ti N Ti Al Ti N Ti Al Ti N Ti Al Ti N Ti Al Ti N Ti Fe Ni Ni Ni Fe Ni Ni Ni Fe Ni Ni Ni Fe Ni Ni Ni Fe Ni Ni Ni Fe Ni Ni Ni", "substrate_atoms": 24, "positions_from_the_learned_potential_A": [[-2.97, 1.71, 7.64], [-1.49, 0.86, 9.86], [-2.98, 0.0, 11.04], [-2.98, 1.72, 12.2], [-1.49, 0.86, 14.4], [-2.97, 1.71, 16.59], [-2.98, -0.02, 17.77], [-1.56, 0.89, 18.94], [-4.46, -0.86, 7.64], [-2.98, 3.43, 9.86], [-0.0, 0.0, 11.04], [-0.0, 1.72, 12.2], [-2.98, -1.72, 14.4], [-4.46, -0.86, 16.62], [-0.01, 0.0, 17.77], [-2.97, 3.35, 18.94], [-1.49, 4.29, 7.64], [-0.0, 3.43, 9.86], [-1.49, 2.58, 11.04], [-1.49, -0.86, 12.2], [-0.0, 3.44, 14.4], [-1.49, 4.29, 16.62], [-1.47, 2.58, 17.77], [-4.4, 0.9, 18.94], [-4.46, -0.87, 30.76], [-2.23, 0.42, 30.76], [-2.23, 2.99, 30.76], [-4.46, 1.7, 30.76], [-1.48, 4.28, 28.83], [-3.72, 2.99, 28.83], [-3.72, 0.42, 28.83], [-1.48, 1.7, 28.83], [-2.97, 1.7, 26.89], [-0.74, 2.99, 26.89], [-0.74, 0.42, 26.89], [-2.97, -0.87, 26.89], [-4.46, -0.87, 24.96], [-2.23, 0.42, 24.96], [-2.23, 2.99, 24.96], [-4.46, 1.7, 24.96], [-1.48, 4.28, 23.02], [-3.72, 2.99, 23.02], [-3.72, 0.42, 23.02], [-1.48, 1.7, 23.02], [-2.97, 1.7, 21.09], [-0.74, 2.99, 21.09], [-0.74, 0.42, 21.09], [-2.97, -0.87, 21.09]], "relaxed_positions_A": [[-2.97, 1.71, 7.64], [-1.49, 0.86, 9.86], [-2.98, 0.0, 11.04], [-2.98, 1.72, 12.2], [-1.49, 0.86, 14.4], [-2.98, 1.71, 16.61], [-2.98, -0.02, 17.77], [-1.53, 0.87, 18.93], [-4.46, -0.86, 7.64], [-2.98, 3.43, 9.86], [-0.0, 0.0, 11.04], [-0.0, 1.72, 12.2], [-2.98, -1.72, 14.4], [-4.46, -0.86, 16.62], [-0.01, 0.0, 17.77], [-2.97, 3.39, 18.94], [-1.49, 4.29, 7.64], [-0.0, 3.43, 9.86], [-1.49, 2.58, 11.04], [-1.49, -0.86, 12.2], [0.0, 3.44, 14.4], [-1.49, 4.29, 16.62], [-1.48, 2.58, 17.77], [-4.43, 0.88, 18.94], [-4.46, -0.87, 30.88], [-2.23, 0.42, 30.88], [-2.23, 2.99, 30.88], [-4.46, 1.71, 30.88], [-1.49, 4.28, 28.94], [-3.72, 2.99, 28.94], [-3.72, 0.42, 28.94], [-1.49, 1.71, 28.94], [-2.97, 1.71, 27.01], [-0.74, 2.99, 27.01], [-0.74, 0.42, 27.01], [-2.97, -0.87, 27.01], [-4.46, -0.87, 25.04], [-2.24, 0.41, 25.03], [-2.22, 2.99, 25.03], [-4.46, 1.71, 25.03], [-1.49, 4.28, 23.02], [-3.69, 3.02, 23.07], [-3.76, 0.43, 23.07], [-1.48, 1.66, 23.07], [-2.97, 1.7, 21.13], [-0.85, 2.93, 21.06], [-0.64, 0.36, 21.06], [-2.99, -0.75, 21.06]], "largest_force_eV_per_A": 0.062}, "run_times": ["structure search with the learned potential PET-MAD and D3 (48 atoms): 76 s on 16 vCPUs (Intel Xeon).", "r²SCAN+rVV10 relaxation of a slab in our DFT code, 3 runs (24 to 48 atoms): 24 to 151 s each on 16 vCPUs (AMD EPYC).", "r²SCAN+rVV10 single point of a slab in our DFT code, 3 runs (24 to 48 atoms): 30 to 400 s each on 16 vCPUs (AMD EPYC, Intel Xeon)."]}